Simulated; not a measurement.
{"formula": "Li2SrCaBr6", "space_group": "R3", "property": "orbital make-up of the electronic states", "method": {"name": "r²SCAN+rVV10, with Löwdin's projections of the states", "program": "our DFT code", "known_error": "In our tests on 61 crystals, our DFT code and VASP agreed within 0.05 eV on a centre and 1 point on a share nine times in ten, but another choice of orbitals often changes a share by 10 to 60% of itself, and typically moves a centre by 0.1 eV, or by 0.3 for an early metal's d and 0.7 for a metal's p."}, "notes": ["Our DFT code projects the states on free atoms' orbitals, made orthogonal by Löwdin's method, and our own script averages over energy, so counts and shares are approximate.", "A shell's centre is the mean energy of the middle 80% of its filled states, over all its element's atoms, and its marks are the means around their 10% and 90% points. Its count includes its share of the bonds, so a formally empty shell has one too.", "Energies are from the valence-band top, and states are counted down to −17 eV. A shell may have gaps between its marks, so its centre is a mean and needn't be a level. Weight in a distant band can pull a mark far out, and the centre too.", "The shares of the highest filled and the lowest empty state are means over any states that are degenerate with them. Those within 0.3 eV can differ, since a flatter band nearby can outweigh that state.", "The empty d shells of Sr and Ca are projected on for the shares, and not for the counts.", "The d shells of Sr and Ca are wide enough to take in part of the neighbours' states, so their weight in the filled states can be too high.", "These states are calculated without spin–orbit coupling, which would split Br 4p.", "The remaining notes are on the crystal's structure and ground state.", "The gap of a halide in r²SCAN+rVV10 is typically 25 to 35% too narrow, by our tests."], "caution": "Some of these results are doubtful; see the notes after them.", "values": {"filled_shells": {"Br 4p": {"electrons_per_atom": 5.8, "centre_eV": -1.15, "lower_mark_eV": -2.2, "upper_mark_eV": -0.3}}, "shares_within_0.3_eV_of_the_valence_band_top_percent": {"Br 4p": 98, "Sr 4d": 1, "Ca 3d": 1, "the rest": 1}, "shares_within_0.3_eV_of_the_conduction_band_bottom_percent": {"Sr 4d": 3, "Br 4p": 3, "Ca 3d": 2, "the rest": 91}, "shares_of_the_highest_filled_state_percent": {"Br 4p": 99, "the rest": 1}, "shares_of_the_lowest_empty_state_percent": {"Sr 4d": 2, "Ca 3d": 1, "Br 4p": 1, "the rest": 96}}, "structure": {"cell": {"a": 7.143, "c": 19.249}, "sites": [["Li", "3a", 0, 0, 0], ["Li", "3a", 0, 0, 0.4961], ["Sr", "3a", 0, 0, 0.1996], ["Ca", "3a", 0, 0, 0.6939], ["Br", "9b", 0.0034, 0.3655, 0.7582], ["Br", "9b", 0.0069, 0.6171, 0.2604]], "relaxed_in": "r²SCAN+rVV10", "starting_structure": "a calculated one from the Alexandria database"}, "ground_state": {"method": "r²SCAN+rVV10", "program": "our DFT code", "energy_above_hull_meV_per_atom": 34, "magnetic_order": "none"}, "notes_on_the_results": {"notes": ["The rest of the states lies in shells that aren't named, such as most elements' outer s, or in no orbital, as between the atoms. At the conduction-band bottom it is so large that the named shells are a poor description. Most metals' empty p shells aren't projected on, so their neighbours' counts and shares take in part of that weight."]}, "run_times": {"this_property": ["Our DFT code, r²SCAN+rVV10 single point with density of states, 2 runs (10 atoms, 5×5×5 k-mesh, 10×10×10 k-mesh for the density of states): 31 to 48 s each on 16 vCPUs (Intel Xeon).", "Of these, the runs added for the analysis of the shells (methods run: r²SCAN+rVV10) used 13 vCPU-minutes.", "Of these, the runs added for the analysis of the band edges (methods run: r²SCAN+rVV10) used 8.3 vCPU-minutes.", "A calculation may also rest on runs that weren't added for it."]}}